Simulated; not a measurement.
{"formula": "Ni2NbAl", "space_group": "Fm-3m", "property": "core-level shift in X-ray photoemission", "of": {"line": "Ni 2p", "reference": "NiAl, in space group 221"}, "method": {"name": "r²SCAN without spin–orbit coupling, with a core electron lifted to the Fermi level on one atom in a supercell of 32 atoms, and the valence electrons relaxed (ΔSCF). Our own script subtracts the reference crystal's result", "program": "VASP 6.6.1", "known_error": "In our tests on 43 lines of metals it missed the measured shifts by 0.3 eV on average, and Pd's and Pt's in intermetallics were about 0.6 too high."}, "notes": ["A positive shift is a higher binding energy than the reference's. The initial-state part is from the level's depth in the ground state, and the screening part is positive where the hole is screened less well than in the reference. Satellites, vibrations and surfaces are left out.", "The level's depth is from the crystal's own cell, and the screening part from two runs of the supercell with the same settings, with the hole and without. There the hole's atom is a species of its own, and the others may have softer PAW files.", "The reference was calculated at its measured structure.", "The remaining notes are on the crystal's structure and ground state.", "A real form can lie above another if it is made at high pressure or temperature. DFT can also misrank two forms, as r²SCAN puts rutile above anatase, and hcp Co above bcc."], "structure": {"cell": {"a": 5.948}, "sites": [["Ni", "8c", 0.25, 0.25, 0.25], ["Nb", "4a", 0, 0, 0], ["Al", "4b", 0.5, 0.5, 0.5]], "relaxed_in": "r²SCAN", "starting_structure": "a calculated one from the Materials Project"}, "values": {"binding_energy_from_the_fermi_level_eV": 852.62, "binding_energy_shift_eV": -0.18, "initial_state_part_eV": 0.02, "screening_part_eV": -0.2, "counted_from": "the Fermi level", "reference_counted_from": "the Fermi level"}, "ground_state": {"method": "r²SCAN", "program": "our DFT code", "energy_above_hull_meV_per_atom": 19, "magnetic_order": "none"}, "notes_on_the_results": {"notes": ["The remaining notes are on the crystal's structure and ground state.", "The crystal lies 19 meV per atom above another structure of this formula, one from Alexandria in space group P6_3/mmc."]}, "run_times": {"this_property": ["VASP, r²SCAN ground state with its core levels, 2 runs: 33 s (2 atoms, 8,788 k-points) and 58 s (4 atoms, 16×16×16 k-mesh) on 16 vCPUs (Intel Xeon).", "VASP, r²SCAN ΔSCF core-level binding energy from a ground state and a core-hole run, 2 runs (32 atoms, 4×4×4 k-mesh): 3.7 to 5.9 min each on 16 vCPUs.", "Together these used 3.0 vCPU-hours.", "Its runs, timed or not, include those on its reference."]}}